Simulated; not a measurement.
{"material": "amorphous Mg₀.₉Hf₀.₁O₁.₁ on monolayer WSe₂", "family": "amorphous insulators on monolayer channels", "design": {"channel": "WSe2", "host": "Mg", "guest": "Hf", "share": 0.1, "nitrogen": 0}, "what": "one periodic stack of amorphous Mg₀.₉Hf₀.₁O₁.₁ and monolayer WSe₂, with two interfaces", "formula": "Hf7Mg64W12H8O82Se24", "method": "A stack is periodic, with one perfect trigonal prismatic sheet of 12 formula units between the two faces of a film of the insulator. The film was melted and quenched alone by the learned potential PET-MAD, with every mass set to 25 u, and four hydrogens on each face, which extra anions balance (two H₂O in an oxide). Restraints kept it within 21 Å, the anions apart, and each hydrogen on an anion near its face. That potential, with D3's dispersion, laid the sheet on the film and set the stack's height. Then r²SCAN+rVV10 relaxed its atoms for up to about eight steps at Γ, and r²SCAN at one other k-point lined up the sheet and the film's middle by the potentials at their atoms. The insulator's edges are medians over 6 cells of the glass alone, which PET-MAD quenched and r²SCAN relaxed. They are from PBE0 with 1/ε∞ of exact exchange, in one snapshot of PET-MAD's zero-point and 300 K vibrations. The sheet is cut from the 2H crystal, as r²SCAN+rVV10 relaxes that. Its edges are the free sheet's in HSE06, each moved as spin–orbit coupling moves r²SCAN's. The code is our DFT code, but for the crystal, the spin–orbit shifts and the glass's ε∞, which are VASP's.", "check_against_measurements": {"summary": "This method failed its check, against 20 barriers for holes by photoemission on MoS₂ and WS₂ of one or more layers. A change of insulator was 1.31 eV off (root mean square), where 0.5 was allowed and predicting no change gives 1.28. The values were 1.0 eV off, and the worst, one each of TiO₂ and ZnO, 2.5 eV. Three changes of channel on silica were 0.95 eV off, against 0.57. Six conduction edges by internal photoemission were from 0.4 eV too low to 1.4 eV too high. These figures are from before hydrogen was tethered to the anions in the melt. The channel's gap, which the barrier for electrons subtracts, is unchecked, as are the density, the permittivity and the bonds.", "properties": {}}, "caveats": ["The barriers rest on the dipoles of the film's faces, which the potential and the assumed amount of hydrogen set, and the standard errors leave that out. The potential feels no long-range field, and nothing keeps a film unpolarised. So a stack's barriers are for the film's middle, between faces whose own can differ by 2 eV. An insulator that is grown on a sheet may meet it quite differently, and its screening of the sheet's gap isn't included.", "A stack has a gap if r²SCAN gives it over 0.3 eV at its one k-point. The others are averaged in, and the mean is unsound if they are the majority.", "By our own rule, a cell is partly crystallised if its cations' strongest Bragg peak is over half a perfect crystal's. Glassy ones have 0.15 to 0.4 of it, and some lie between.", "The hybrid's gaps of these glasses can miss those of real films by about 2 eV either way. Silica's is 9.9 eV against a measured 8.9 (Afanas'ev and Stesmans, 2000).", "The quick quench leaves defects in some films, such as molecules of water, or silicon with under four anions."], "this_stack": {"electron_barrier_ev": 2.247, "hole_barrier_ev": 1.843, "r2scan_gap_at_one_k_point_ev": 1.661}, "mean_of_all_stacks": {"electron_barrier_ev": 2.416, "hole_barrier_ev": 1.674, "percent_with_a_gap": 100.0}, "partly_crystallised": false, "strongest_bragg_peak_of_the_cations": 0.254, "closest_pair_across_without_hydrogen": {"atoms": "Se–O", "angstrom": 2.95}, "hydrogens_on_no_anion": 0, "oxygens_with_two_or_more_hydrogens": 0, "quench_ps": 14.7, "structure_from_learned_potential": {"lattice_angstrom": [[11.424, 0.0, 0.0], [-5.712, 9.894, 0.0], [0.0, 0.0, 25.246]], "sites_fractional": [["W", 0.18, 0.6654, 0.0649], ["Se", 0.8458, 0.3312, 0.9988], ["Se", 0.8462, 0.3312, 0.1311], ["W", 0.347, 0.0005, 0.0642], ["Se", 0.0115, 0.664, 0.0005], ["Se", 0.0131, 0.665, 0.1309], ["W", 0.1834, 0.1655, 0.0654], ["Se", 0.8462, 0.8311, 0.9989], ["Se", 0.8458, 0.8315, 0.1312], ["W", 0.3471, 0.4985, 0.0648], ["Se", 0.016, 0.1657, 0.0009], ["Se", 0.0131, 0.1641, 0.129], ["W", 0.513, 0.8311, 0.0644], ["Se", 0.18, 0.4988, 0.9988], ["Se", 0.1801, 0.4984, 0.1303], ["W", 0.513, 0.3322, 0.0651], ["Se", 0.1792, 0.9982, 0.9989], ["Se", 0.1804, 0.9979, 0.1311], ["W", 0.6792, 0.6651, 0.0651], ["Se", 0.3472, 0.332, 0.9989], ["Se", 0.3472, 0.3329, 0.1316], ["W", 0.8448, 0.9961, 0.0649], ["Se", 0.5132, 0.6645, 0.9987], ["Se", 0.5125, 0.6655, 0.1308], ["W", 0.6791, 0.1652, 0.0648], ["Se", 0.3462, 0.8321, 0.9987], ["Se", 0.3482, 0.8347, 0.1291], ["W", 0.845, 0.4975, 0.0653], ["Se", 0.5137, 0.1667, 0.9983], ["Se", 0.5129, 0.1655, 0.1309], ["W", 0.0127, 0.8323, 0.0653], ["Se", 0.6795, 0.4985, 0.9992], ["Se", 0.6794, 0.4988, 0.1312], ["W", 0.0132, 0.3332, 0.0648], ["Se", 0.6786, 0.998, 0.9993], ["Se", 0.679, 0.9978, 0.1303], ["Mg", 0.9189, 0.0335, 0.5725], ["Hf", 0.2436, 0.8895, 0.5011], ["Hf", 0.3966, 0.1632, 0.6917], ["O", 0.8769, 0.4455, 0.5243], ["O", 0.6253, 0.3664, 0.3396], ["Mg", 0.7451, 0.9001, 0.4757], ["O", 0.0216, 0.5466, 0.3802], ["O", 0.1286, 0.7742, 0.8841], ["Mg", 0.6296, 0.8205, 0.3501], ["O", 0.5328, 0.9628, 0.7735], ["O", 0.4423, 0.6371, 0.7744], ["Mg", 0.7463, 0.6298, 0.6571], ["O", 0.3182, 0.8971, 0.4255], ["O", 0.7357, 0.7132, 0.4744], ["O", 0.6167, 0.4811, 0.5514], ["O", 0.7837, 0.5044, 0.4262], ["Mg", 0.1316, 0.6189, 0.8518], ["Mg", 0.8322, 0.0744, 0.7232], ["Mg", 0.1434, 0.3562, 0.5733], ["O", 0.4815, 0.846, 0.6252], ["O", 0.678, 0.4393, 0.6509], ["O", 0.5598, 0.6212, 0.3676], ["Mg", 0.9585, 0.0657, 0.3051], ["O", 0.2091, 0.1361, 0.6946], ["O", 0.6774, 0.6332, 0.729], ["O", 0.1785, 0.7851, 0.3271], ["Mg", 0.7587, 0.3543, 0.6922], ["O", 0.1163, 0.992, 0.3607], ["Mg", 0.349, 0.9247, 0.7683], ["O", 0.0087, 0.2288, 0.2525], ["Mg", 0.6016, 0.4408, 0.7438], ["O", 0.0807, 0.4946, 0.7399], ["O", 0.8492, 0.2878, 0.3471], ["O", 0.8682, 0.116, 0.8941], ["Mg", 0.4992, 0.6029, 0.7036], ["O", 0.8182, 0.4884, 0.7498], ["O", 0.6835, 0.1506, 0.577], ["O", 0.8579, 0.6722, 0.3407], ["Mg", 0.2161, 0.1899, 0.3709], ["Mg", 0.7433, 0.6501, 0.4016], ["Mg", 0.051, 0.3908, 0.3711], ["O", 0.1926, 0.4012, 0.4983], ["Mg", 0.4006, 0.6464, 0.6054], ["Mg", 0.108, 0.6011, 0.2908], ["Mg", 0.1626, 0.1294, 0.7743], ["O", 0.979, 0.7766, 0.7793], ["O", 0.4458, 0.94, 0.519], ["Mg", 0.953, 0.5046, 0.4531], ["Mg", 0.585, 0.8238, 0.7849], ["O", 0.9503, 0.2109, 0.5471], ["Mg", 0.4885, 0.4224, 0.3681], ["O", 0.318, 0.6269, 0.4173], ["O", 0.1891, 0.1793, 0.4482], ["Mg", 0.373, 0.6296, 0.3434], ["O", 0.1911, 0.5626, 0.5836], ["Mg", 0.198, 0.7074, 0.4023], ["O", 0.9022, 0.6649, 0.5784], ["Mg", 0.0257, 0.8293, 0.3176], ["Mg", 0.5039, 0.1348, 0.5476], ["O", 0.0663, 0.227, 0.3534], ["O", 0.0823, 0.3168, 0.6499], ["Mg", 0.8008, 0.4401, 0.8216], ["Mg", 0.8274, 0.2471, 0.8668], ["O", 0.4164, 0.0374, 0.2963], ["O", 0.9332, 0.3042, 0.4437], ["O", 0.9103, 0.0385, 0.4412], ["O", 0.5857, 0.651, 0.6272], ["O", 0.1974, 0.5005, 0.3146], ["O", 0.1958, 0.3177, 0.7719], ["O", 0.7547, 0.853, 0.8151], ["Hf", 0.8352, 0.4866, 0.3425], ["O", 0.4771, 0.8162, 0.3122], ["Hf", 0.8014, 0.2415, 0.5135], ["Mg", 0.4837, 0.2236, 0.8173], ["O", 0.8645, 0.0489, 0.6444], ["O", 0.375, 0.9749, 0.6908], ["Mg", 0.0341, 0.8178, 0.6201], ["Mg", 0.4968, 0.6491, 0.4418], ["Mg", 0.716, 0.8533, 0.6413], ["O", 0.7301, 0.8814, 0.5561], ["O", 0.1875, 0.8245, 0.5764], ["O", 0.4478, 0.627, 0.5223], ["O", 0.918, 0.4819, 0.2738], ["Mg", 0.6711, 0.1564, 0.7738], ["O", 0.6741, 0.8786, 0.7136], ["Mg", 0.3667, 0.4583, 0.8091], ["O", 0.323, 0.0901, 0.5179], ["Mg", 0.5593, 0.968, 0.6913], ["O", 0.0703, 0.0353, 0.846], ["Mg", 0.7806, 0.4665, 0.5865], ["Mg", 0.0521, 0.9928, 0.4329], ["Mg", 0.0215, 0.6447, 0.7437], ["Mg", 0.6454, 0.436, 0.4822], ["O", 0.863, 0.1807, 0.7938], ["O", 0.0672, 0.0053, 0.5952], ["O", 0.2988, 0.0584, 0.7939], ["Mg", 0.2952, 0.8282, 0.6371], ["O", 0.4962, 0.3958, 0.8125], ["O", 0.4336, 0.1882, 0.6147], ["Mg", 0.5883, 0.0263, 0.3092], ["O", 0.2286, 0.5066, 0.8492], ["Mg", 0.0573, 0.6197, 0.5591], ["Mg", 0.3672, 0.2086, 0.4579], ["O", 0.9649, 0.0213, 0.7476], ["O", 0.5999, 0.8404, 0.4249], ["O", 0.978, 0.9288, 0.2658], ["Mg", 0.2409, 0.3362, 0.6931], ["Mg", 0.0577, 0.2324, 0.4692], ["Mg", 0.5005, 0.4003, 0.6164], ["Mg", 0.8971, 0.7336, 0.5092], ["Mg", 0.5138, 0.9488, 0.4433], ["O", 0.904, 0.4102, 0.6338], ["Mg", 0.371, 0.4246, 0.5123], ["Mg", 0.1884, 0.3377, 0.2912], ["Mg", 0.2763, 0.6257, 0.753], ["Hf", 0.8348, 0.8085, 0.7538], ["O", 0.0595, 0.8628, 0.4773], ["Mg", 0.2538, 0.1424, 0.5797], ["O", 0.342, 0.3164, 0.314], ["Mg", 0.337, 0.8472, 0.2785], ["O", 0.3993, 0.1777, 0.3854], ["Mg", 0.8693, 0.2903, 0.2687], ["O", 0.108, 0.6933, 0.6684], ["O", 0.5584, 0.2421, 0.7405], ["Mg", 0.2586, 0.5902, 0.4947], ["O", 0.8891, 0.8184, 0.6692], ["Mg", 0.0472, 0.3574, 0.7936], ["Hf", 0.0998, 0.5027, 0.6607], ["O", 0.2102, 0.74, 0.787], ["O", 0.6676, 0.2523, 0.8398], ["O", 0.6093, 0.2471, 0.4817], ["Hf", 0.807, 0.1233, 0.3969], ["O", 0.3111, 0.3375, 0.5817], ["Mg", 0.1253, 0.8902, 0.8278], ["Mg", 0.8562, 0.2136, 0.6301], ["O", 0.3116, 0.5711, 0.6782], ["Mg", 0.5941, 0.2363, 0.4013], ["O", 0.2232, 0.7022, 0.2321], ["Mg", 0.4516, 0.2199, 0.3064], ["O", 0.613, 0.083, 0.3842], ["Mg", 0.5895, 0.9455, 0.5618], ["O", 0.1321, 0.6624, 0.484], ["Mg", 0.8948, 0.0367, 0.83], ["O", 0.4353, 0.3872, 0.693], ["O", 0.7309, 0.164, 0.6962], ["Mg", 0.2903, 0.9792, 0.362], ["O", 0.4742, 0.4155, 0.4493], ["O", 0.7769, 0.0009, 0.3332], ["O", 0.6925, 0.1453, 0.2501], ["O", 0.712, 0.0667, 0.4745], ["Mg", 0.6296, 0.6645, 0.548], ["Mg", 0.0186, 0.0273, 0.6703], ["O", 0.9596, 0.4405, 0.8493], ["H", 0.9309, 0.891, 0.2332], ["H", 0.2488, 0.6576, 0.2064], ["H", 0.6426, 0.1434, 0.2193], ["H", 0.0052, 0.2052, 0.2154], ["H", 0.1087, 0.0795, 0.8791], ["H", 0.0937, 0.7718, 0.9189], ["H", 0.1984, 0.4588, 0.8823], ["H", 0.8635, 0.0811, 0.9289]]}, "structure_after_r2scan": {"lattice_angstrom": [[11.424, 0.0, 0.0], [-5.712, 9.894, 0.0], [0.0, 0.0, 25.246]], "sites_fractional": [["W", 0.2118, 0.6168, 0.0659], ["Se", 0.8788, 0.2853, 0.0004], ["Se", 0.8782, 0.2838, 0.1322], ["W", 0.3781, 0.9501, 0.0652], ["Se", 0.0444, 0.6152, 0.0003], ["Se", 0.0446, 0.6165, 0.1322], ["W", 0.2129, 0.1166, 0.0664], ["Se", 0.879, 0.7835, 0.9997], ["Se", 0.8785, 0.7829, 0.1319], ["W", 0.3788, 0.4502, 0.0659], ["Se", 0.047, 0.1175, 0.0003], ["Se", 0.0454, 0.1163, 0.1321], ["W", 0.5461, 0.7828, 0.065], ["Se", 0.2116, 0.4498, 0.9999], ["Se", 0.2125, 0.4507, 0.1324], ["W", 0.5457, 0.2844, 0.0656], ["Se", 0.2121, 0.9511, 0.9996], ["Se", 0.2126, 0.9493, 0.1325], ["W", 0.7116, 0.6162, 0.0657], ["Se", 0.3782, 0.2831, 0.9997], ["Se", 0.3796, 0.284, 0.1323], ["W", 0.8788, 0.9501, 0.0659], ["Se", 0.5451, 0.6155, 0.9991], ["Se", 0.5455, 0.6171, 0.1319], ["W", 0.7121, 0.1166, 0.0659], ["Se", 0.378, 0.7829, 0.999], ["Se", 0.3819, 0.785, 0.1304], ["W", 0.8776, 0.4506, 0.0664], ["Se", 0.5459, 0.1172, 0.9993], ["Se", 0.5443, 0.1167, 0.1311], ["W", 0.0461, 0.7836, 0.066], ["Se", 0.7122, 0.4504, 0.9993], ["Se", 0.7112, 0.4503, 0.1325], ["W", 0.0455, 0.2839, 0.0662], ["Se", 0.7118, 0.9496, 1.0], ["Se", 0.7117, 0.9495, 0.1321], ["Mg", 0.9106, 0.0407, 0.5741], ["Hf", 0.236, 0.8987, 0.501], ["Hf", 0.3887, 0.1745, 0.6904], ["O", 0.8611, 0.4535, 0.522], ["O", 0.6189, 0.38, 0.3336], ["Mg", 0.74, 0.9138, 0.4744], ["O", 0.0148, 0.5631, 0.3779], ["O", 0.1133, 0.7743, 0.8883], ["Mg", 0.6266, 0.8382, 0.3503], ["O", 0.5247, 0.9742, 0.7745], ["O", 0.4305, 0.6452, 0.7753], ["Mg", 0.7374, 0.644, 0.6573], ["O", 0.3098, 0.9107, 0.4238], ["O", 0.7332, 0.7266, 0.4736], ["O", 0.6077, 0.492, 0.5503], ["O", 0.7668, 0.5021, 0.4214], ["Mg", 0.1228, 0.6252, 0.8525], ["Mg", 0.8212, 0.0786, 0.7239], ["Mg", 0.138, 0.3672, 0.5731], ["O", 0.4872, 0.864, 0.6237], ["O", 0.6689, 0.4521, 0.6509], ["O", 0.5577, 0.6397, 0.3649], ["Mg", 0.9673, 0.0746, 0.3128], ["O", 0.1989, 0.14, 0.6964], ["O", 0.6658, 0.6423, 0.7294], ["O", 0.1726, 0.8022, 0.3246], ["Mg", 0.7512, 0.366, 0.6908], ["O", 0.1051, 0.0123, 0.357], ["Mg", 0.341, 0.9366, 0.7688], ["O", 0.0085, 0.2347, 0.255], ["Mg", 0.5922, 0.4504, 0.7438], ["O", 0.0752, 0.5064, 0.7404], ["O", 0.8471, 0.3045, 0.3465], ["O", 0.8716, 0.1311, 0.896], ["Mg", 0.488, 0.6136, 0.7037], ["O", 0.8082, 0.4939, 0.7503], ["O", 0.675, 0.1657, 0.575], ["O", 0.853, 0.684, 0.3392], ["Mg", 0.2221, 0.2111, 0.372], ["Mg", 0.7396, 0.6621, 0.4007], ["Mg", 0.0512, 0.4127, 0.3712], ["O", 0.1823, 0.4112, 0.4975], ["Mg", 0.394, 0.6586, 0.6033], ["Mg", 0.1016, 0.617, 0.2886], ["Mg", 0.1528, 0.1332, 0.7765], ["O", 0.9631, 0.7752, 0.7853], ["O", 0.4374, 0.9493, 0.5171], ["Mg", 0.941, 0.5152, 0.4509], ["Mg", 0.5752, 0.8326, 0.7856], ["O", 0.9436, 0.2218, 0.5519], ["Mg", 0.488, 0.4423, 0.3646], ["O", 0.3078, 0.6355, 0.415], ["O", 0.1938, 0.1927, 0.4485], ["Mg", 0.3692, 0.6454, 0.3417], ["O", 0.1832, 0.5723, 0.5829], ["Mg", 0.1899, 0.7206, 0.4017], ["O", 0.8955, 0.6757, 0.5781], ["Mg", 0.0188, 0.8419, 0.3161], ["Mg", 0.4953, 0.1476, 0.546], ["O", 0.0703, 0.2506, 0.3581], ["O", 0.079, 0.3304, 0.6512], ["Mg", 0.7919, 0.4504, 0.8228], ["Mg", 0.8197, 0.2525, 0.8652], ["O", 0.4123, 0.0534, 0.2928], ["O", 0.9297, 0.3198, 0.4437], ["O", 0.9077, 0.0549, 0.4411], ["O", 0.5764, 0.6619, 0.6262], ["O", 0.1933, 0.5187, 0.3113], ["O", 0.1849, 0.3224, 0.7741], ["O", 0.7439, 0.8605, 0.8167], ["Hf", 0.8274, 0.4969, 0.3388], ["O", 0.4736, 0.833, 0.3108], ["Hf", 0.8076, 0.2547, 0.5156], ["Mg", 0.4742, 0.233, 0.8174], ["O", 0.8545, 0.0538, 0.6455], ["O", 0.3677, 0.9849, 0.6906], ["Mg", 0.0301, 0.8208, 0.6229], ["Mg", 0.489, 0.6583, 0.4403], ["Mg", 0.684, 0.8657, 0.639], ["O", 0.722, 0.8934, 0.5545], ["O", 0.1811, 0.8302, 0.5761], ["O", 0.4388, 0.6365, 0.5211], ["O", 0.9136, 0.4912, 0.2702], ["Mg", 0.6631, 0.1686, 0.7737], ["O", 0.6612, 0.8866, 0.714], ["Mg", 0.3568, 0.4673, 0.8106], ["O", 0.3092, 0.0946, 0.5183], ["Mg", 0.5513, 0.9826, 0.6924], ["O", 0.0599, 0.0381, 0.8483], ["Mg", 0.7694, 0.4777, 0.5855], ["Mg", 0.0502, 0.0087, 0.4324], ["Mg", 0.0098, 0.6527, 0.7442], ["Mg", 0.6361, 0.4479, 0.4806], ["O", 0.8539, 0.1874, 0.7942], ["O", 0.0571, 0.0096, 0.5959], ["O", 0.289, 0.0649, 0.7973], ["Mg", 0.2917, 0.8375, 0.637], ["O", 0.4882, 0.4063, 0.8132], ["O", 0.4247, 0.1988, 0.614], ["Mg", 0.583, 0.0425, 0.3079], ["O", 0.2231, 0.5177, 0.8524], ["Mg", 0.047, 0.6261, 0.5575], ["Mg", 0.3742, 0.2183, 0.4579], ["O", 0.9543, 0.0258, 0.7496], ["O", 0.5917, 0.8531, 0.425], ["O", 0.969, 0.9391, 0.2643], ["Mg", 0.2269, 0.3351, 0.6956], ["Mg", 0.0624, 0.2496, 0.4611], ["Mg", 0.4908, 0.4119, 0.6154], ["Mg", 0.8948, 0.7585, 0.512], ["Mg", 0.5071, 0.9653, 0.4418], ["O", 0.8984, 0.4229, 0.6326], ["Mg", 0.3599, 0.4318, 0.5094], ["Mg", 0.184, 0.3531, 0.2925], ["Mg", 0.2691, 0.6419, 0.753], ["Hf", 0.8261, 0.8128, 0.756], ["O", 0.0532, 0.8735, 0.4748], ["Mg", 0.2427, 0.1502, 0.5788], ["O", 0.3387, 0.3346, 0.312], ["Mg", 0.3322, 0.863, 0.2771], ["O", 0.3928, 0.1912, 0.382], ["Mg", 0.8704, 0.2988, 0.2692], ["O", 0.1025, 0.7058, 0.6695], ["O", 0.5473, 0.25, 0.7403], ["Mg", 0.2502, 0.6004, 0.4934], ["O", 0.8938, 0.8218, 0.6747], ["Mg", 0.0375, 0.3652, 0.7924], ["Hf", 0.0948, 0.5166, 0.6605], ["O", 0.2018, 0.7529, 0.7894], ["O", 0.659, 0.2611, 0.8408], ["O", 0.5713, 0.2533, 0.4773], ["Hf", 0.8024, 0.1409, 0.3968], ["O", 0.3029, 0.3463, 0.5797], ["Mg", 0.1171, 0.8925, 0.8302], ["Mg", 0.8549, 0.2257, 0.6316], ["O", 0.3083, 0.6005, 0.6773], ["Mg", 0.5899, 0.2553, 0.3984], ["O", 0.2223, 0.718, 0.229], ["Mg", 0.4438, 0.2347, 0.3037], ["O", 0.6088, 0.0996, 0.3825], ["Mg", 0.5849, 0.9631, 0.5585], ["O", 0.1219, 0.6703, 0.4826], ["Mg", 0.8878, 0.0439, 0.8304], ["O", 0.4231, 0.3957, 0.6928], ["O", 0.7252, 0.1755, 0.6965], ["Mg", 0.2845, 0.9944, 0.3601], ["O", 0.4696, 0.438, 0.4454], ["O", 0.7803, 0.0165, 0.3352], ["O", 0.695, 0.1533, 0.2485], ["O", 0.7061, 0.0843, 0.4741], ["Mg", 0.6205, 0.6742, 0.5464], ["Mg", 0.007, 0.0267, 0.6719], ["O", 0.9507, 0.4473, 0.8501], ["H", 0.9023, 0.8941, 0.2373], ["H", 0.2609, 0.6676, 0.2142], ["H", 0.6414, 0.1603, 0.2208], ["H", 0.0016, 0.1989, 0.2198], ["H", 0.1002, 0.0857, 0.8806], ["H", 0.0546, 0.7598, 0.9177], ["H", 0.1808, 0.4579, 0.8821], ["H", 0.8475, 0.0797, 0.928]]}, "definitions": "The barrier for holes is the channel's valence edge less the insulator's, and that for electrons is the insulator's conduction edge less the channel's. By our own rule, the glass's valence edge passes over one filled level for every 20 anions, which in oxides usually puts it 0.2 to 0.7 eV under the highest, and with nitrogen can put it further. Its conduction edge passes over up to as many empty levels that are spread over fewer than ten atoms.", "run_times": ["r²SCAN and HSE06 on the channel in our DFT code, 2 runs (3 to 12 atoms): 24 to 45 s each on 16 vCPUs (AMD EPYC, Intel Xeon).", "melt, quench and vibrations of the glass with PET-MAD, 6 runs (126 atoms): 3,063 to 3,180 s each on 4 vCPUs (AMD EPYC).", "r²SCAN relaxation of the glass in our DFT code, 6 runs (126 atoms): 109 to 370 s each on 16 vCPUs (AMD EPYC, Intel Xeon).", "levels of the glass in our DFT code, once with HSE06 and twice with dielectric-dependent PBE0, 6 runs (126 atoms): 371 to 721 s each on 16 vCPUs (AMD EPYC).", "melt and quench of the film with PET-MAD, 16 runs (161 atoms): 1,849 to 4,138 s each on 4 vCPUs (AMD EPYC, Intel Xeon).", "relaxation of the sheet on the film with PET-MAD and D3, 16 runs (197 atoms): 452 to 980 s each on 4 vCPUs (AMD EPYC).", "r²SCAN+rVV10 relaxation of the stack in our DFT code, 16 runs (197 atoms): 108 to 332 s each on 16 vCPUs (AMD EPYC, Intel Xeon)."]}